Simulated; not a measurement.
{"formula": "NiPd2Cu", "space_group": "P4/mmm", "property": "electric field gradients and quadrupole couplings", "method": {"name": "r²SCAN", "program": "our DFT code", "known_error": "In our tests on 74 crystals, none a known magnet or with a U, 83 quadrupole couplings lay typically 10% from the measured ones, but small ones can be far off, and in four salts with nearly degenerate d orbitals Fe's Mössbauer splittings were mostly 1.6 to 3 times too large."}, "notes": ["The gradients are for atoms at rest. Vzz is the tensor's principal value of largest size. A coupling is the size of eQVzz/h, for the isotope's tabulated quadrupole moment Q (Stone, IAEA, INDC(NDS)-0833, 2021).", "The gradient at Pd is what is left of large parts that cancel. In our repeats of gradients over 0.3 × 10²¹ V/m² that passed our other checks, our DFT code's and VASP's sizes differed by over a quarter at 3 of 36 sites of Pd and 12 of 55 of Pt.", "The gradient at Ni is less sure than the known error says. In our repeats of gradients over 0.3 × 10²¹ V/m² that passed our other checks, our DFT code's and VASP's sizes differed by over a quarter at 17 of 48 sites of Ni and 12 of 44 of Ir, against 4% of all others.", "The gradients are those of the magnetic state, whose order, uneven filling of the orbitals or slight distortion can give a site a gradient or an asymmetry that the structure's symmetry forbids. Where it makes a site's atoms differ, the largest is given. An NQR line leaves out the hyperfine field of that order, which would split it.", "The remaining notes are on the crystal's structure and ground state.", "r²SCAN can give a metal moments that are too large, or that the real one lacks, and can choose the wrong order."], "caution": "Some of these results are doubtful; see the notes after them.", "values": {"sites": {"Ni": {"Vzz_1e21_V_per_m2": 3.76, "asymmetry": 0.0, "isotope": "61Ni", "quadrupole_coupling_size_MHz": 14.7, "highest_NQR_line_MHz": 7.36}, "Pd": {"Vzz_1e21_V_per_m2": -2.12, "asymmetry": 0.27, "isotope": "105Pd", "quadrupole_coupling_size_MHz": 33.9, "highest_NQR_line_MHz": 10.0}, "Cu": {"Vzz_1e21_V_per_m2": -0.82, "asymmetry": 0.0, "Vzz_axis": "along c", "isotope": "63Cu", "quadrupole_coupling_size_MHz": 4.34, "highest_NQR_line_MHz": 2.17}}}, "structure": {"cell": {"a": 3.885, "c": 3.468}, "sites": [["Ni", "1a", 0, 0, 0], ["Pd", "2e", 0, 0.5, 0.5], ["Cu", "1c", 0.5, 0.5, 0]], "relaxed_in": "r²SCAN", "starting_structure": "a calculated one from the Alexandria database"}, "ground_state": {"method": "r²SCAN", "program": "our DFT code", "energy_above_hull_meV_per_atom": 43, "magnetic_order": "ferromagnetic"}, "notes_on_the_results": {"notes": ["By Löwdin's projections, Cu's d orbitals hold 9.77 electrons, and dxy + dx²−y² − (dxz + dyz)/2 − dz² is 0.00, with z along the axis of Vzz. These counts move charge from anions to cations, so they compare only between sites with like neighbours, and to about 0.03 electron. A positive imbalance makes Vzz more positive, but uneven p orbitals, which aren't counted, often outweigh it.", "At Ni and Pd, a coarser mesh of k-points may change the gradient by up to a quarter, or by 0.04 × 10²¹ V/m² where it is small."]}, "run_times": {"this_property": ["Our DFT code, r²SCAN single point with electric field gradients, 2 runs (4 atoms, spin-polarised): 47 s (7,200 k-points) and 64 s (19,360 k-points) on 16 vCPUs (AMD EPYC).", "Our DFT code, r²SCAN single point (4 atoms, 4,056 k-points, spin-polarised): 92 s on 4 vCPUs (AMD EPYC).", "Together these used 36 vCPU-minutes."]}}